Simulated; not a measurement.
{"material": "Al0.67Sc0.33N with Zn on 4.17% of the cation sites and Hf on 4.17% of the cation sites, stress-free", "series": ["Wurtzites with 2 Zn on cation sites and 2 Hf on cation sites, in a cell of 48 formula units, stress-free: the host changes", "Al0.67Sc0.33N with 2 X on cation sites and 2 Hf on cation sites, in a cell of 48 formula units, stress-free: the element X changes", "Al0.67Sc0.33N with 2 Zn on cation sites and 2 X on cation sites, in a cell of 48 formula units, stress-free: the element X changes", "Al0.67Sc0.33N with n Zn on cation sites and n Hf on cation sites, in a cell of 48 formula units, stress-free: the number n changes"], "method": "Plane-wave PAW DFT in our DFT code, with static nuclei, in a neutral periodic cell of 48 formula units, Al28Sc16Hf2Zn2N48. Structures were searched with the learned potential PET-MAD, which also proposed the steps, and relaxed on r²SCAN+rVV10's forces at the k-point (¼, ¼, ¼). Values in r²SCAN, PBEsol and LDA are each relaxed again in that functional, on its own lattice, and HSE06's are single points on the r²SCAN+rVV10 structures. Energies, gaps and charges are taken on four k-points that include Γ, after a search for lower electronic states, which also tries spin in the main method, and in the others if the gap is narrow. A gap is between the last filled and the first empty level there, a defect's included. The smooth cutoff is centred at 570 eV, or 510 eV in HSE06. The cell's size and c/a are free, and it keeps its hexagonal shape. The cations are in one fixed quasi-random arrangement. Coordinations are Hoppe's effective ones, with their weighted bond lengths. The dopants' and vacancies' sites aren't searched again in the reversed state, so it can differ in energy. Uniform reversal is a climbing elastic band on which the columns of atoms along c are held in step. The atoms are otherwise free. A barrier is its top over the starting state. That top wasn't tested for a second unstable direction, so a lower way may lie beside it. The polarisation is half the charge that a reversal moves along c, by Berry phases. Those phases, and the images' and the reversed state's energies, are at (¼, ¼, ¼). The steepest slope is the field along c at which the band's own path would run downhill throughout. Nothing is relaxed in a field, so it only estimates the intrinsic coercive field. Real films switch by nuclei and moving walls, at lower fields. The free path holds no atoms, and its barrier depends on the cell's size. It was searched with PET-MAD, on which its way between the saddles rests. The other methods have only the saddle that is highest in the main one.", "known_errors": ["The checks against measurements give mean differences, for r²SCAN+rVV10 unless another method is named. Our marks were set beforehand. A value's is in brackets, and changes between compositions or stresses have to be within 50% of their size, with 80% going the right way.", "The polarisation, against the remanent one of AlScN, AlBN, AlYN, AlGdN, GaScN and ZnMgO films: 7% off on 15 values (mark 10%); the changes are 37% off; 6 of 6 go the right way. This met our marks.", "The steepest slope of a uniform reversal's energy against its polarisation, in stress-free cells, against alloy films' coercive fields: 4.0 times as large on 9 values (mark 50%). This missed our marks. In clamped AlScN it's 6 times. Films switch by nuclei and moving walls.", "That slope's relative changes, against those of coercive fields: the changes are 39% off; 12 of 14 go the right way. This met our marks.", "Barriers have no measured values. Other dopants weren't checked, nor the effects of vacancies.", "VASP's r²SCAN+rVV10 differs by 1% on 6 barriers (of 228 meV per formula unit on average).", "In undoped crystals, on 24 barriers (of 409 meV per formula unit on average), the differences from the RPA are 3% for r²SCAN+rVV10, 4% for r²SCAN, 8% for PBEsol, 4% for LDA and 2% for HSE06.", "The free path is searched twice, the second time harder, and the lower sound one is kept. ", "Our DFT code warns that the Berry phases' mesh is coarse, but 2×2×4 k-points changed 7 polarisations by 0.2% at most.", "Another quasi-random arrangement of the dopants changed 12 uniform barriers by 4% on average, and 19 meV per formula unit at most."], "starting_state": {"r²SCAN+rVV10": {"a_A": 3.292, "c_A": 5.002, "c_over_a": 1.519, "mean_u": 0.3972, "least_and_most_buckling_of_a_column_A": [0.33, 0.63], "volume_per_cation_site_A3": 23.47, "by_element": {"Al": {"coordination": 4.0, "bond_A": 1.908, "bader_charge_e": 2.49}, "Sc": {"coordination": 4.0, "bond_A": 2.078, "bader_charge_e": 1.88}, "Hf": {"coordination": 4.0, "bond_A": 2.052, "bader_charge_e": 2.32}, "Zn": {"coordination": 4.0, "bond_A": 2.04, "bader_charge_e": 1.07}, "N": {"coordination": 3.8, "bond_A": 1.959, "bader_charge_e": -2.22}}}, "gap_eV": {"r²SCAN+rVV10": 3.19, "HSE06": 4.02}}, "uniform_reversal": {"by the layered hexagonal structure": {"motion": "Each buckled layer flattens, and buckles the other way.", "barrier_meV_per_formula_unit": {"r²SCAN+rVV10": 60.3, "r²SCAN": 69.8, "PBEsol": 34.7, "LDA": 27.5, "HSE06": 59.2}, "polarisation_uC_per_cm2": {"r²SCAN+rVV10": 105.1, "r²SCAN": 106.5, "PBEsol": 102.1, "LDA": 100.8}, "steepest_slope_as_a_field_there_and_back_MV_per_cm": {"r²SCAN+rVV10": [9.4, 8.6], "r²SCAN": [10.5, 9.8], "PBEsol": [6.2, 5.3], "LDA": [5.4, 4.4]}, "reversed_state's_energy_meV_per_formula_unit": {"r²SCAN+rVV10": 7.7, "r²SCAN": 8.0, "PBEsol": 7.1, "LDA": 6.7}, "r²SCAN+rVV10": {"anions'_mean_travel_against_the_cations_A": 1.014, "effective_charge_of_an_anion_over_that_travel_e": -3.04, "images": {"charge_switched_uC_per_cm2": [0.0, 7.0, 16.0, 28.9, 46.7, 70.8, 103.9, 140.9, 163.5, 180.0, 192.8, 202.6, 210.2], "energy_meV_per_formula_unit": [0.0, 4.6, 16.3, 33.5, 50.5, 58.0, 54.9, 59.6, 53.3, 39.0, 23.5, 12.1, 7.7], "largest_force_left_eV_per_A": 0.05}}, "top": {"r²SCAN+rVV10": {"a_A": 3.428, "c_A": 4.422, "c_over_a": 1.29, "mean_u": 0.5307, "least_and_most_buckling_of_a_column_A": [-0.17, -0.08], "volume_per_cation_site_A3": 22.5, "by_element": {"Al": {"coordination": 4.2, "bond_A": 1.952, "bader_charge_e": 2.51}, "Sc": {"coordination": 4.7, "bond_A": 2.112, "bader_charge_e": 1.88}, "Hf": {"coordination": 4.7, "bond_A": 2.085, "bader_charge_e": 2.35}, "Zn": {"coordination": 4.0, "bond_A": 2.068, "bader_charge_e": 1.07}, "N": {"coordination": 4.2, "bond_A": 2.006, "bader_charge_e": -2.23}}}, "gap_eV": {"r²SCAN+rVV10": 1.93, "HSE06": 2.72}}}}, "lowest_free_path_found": {"search": "PET-MAD relaxed 10 paths, towards 1 reversed state. The one that was kept, by its r²SCAN+rVV10 top, began as the route by the layered hexagonal structure, taken as a moving front. It has 3 high summits in PET-MAD, of which r²SCAN+rVV10 refined 2.", "barrier_meV_per_formula_unit": {"r²SCAN+rVV10": 54.7, "r²SCAN": 64.3, "HSE06": 53.3}, "r²SCAN+rVV10": {"barrier_eV_per_cell": 2.63, "barrier_over_the_lowest_uniform_one": 0.91, "columns_at_the_top": {"under a fifth of the way": 0, "on their way": 24, "over four fifths of the way": 0}}, "top": {"r²SCAN+rVV10": {"a_A": 3.443, "c_A": 4.364, "c_over_a": 1.268, "mean_u": 0.4987, "least_and_most_buckling_of_a_column_A": [-0.17, 0.16], "volume_per_cation_site_A3": 22.4, "by_element": {"Al": {"coordination": 4.4, "bond_A": 1.964, "bader_charge_e": 2.51}, "Sc": {"coordination": 4.8, "bond_A": 2.117, "bader_charge_e": 1.88}, "Hf": {"coordination": 4.8, "bond_A": 2.091, "bader_charge_e": 2.35}, "Zn": {"coordination": 4.1, "bond_A": 2.085, "bader_charge_e": 1.08}, "N": {"coordination": 4.4, "bond_A": 2.017, "bader_charge_e": -2.23}}}, "gap_eV": {"r²SCAN+rVV10": 1.84, "HSE06": 2.63}}}, "changes": {"from": "AlN with Sc on 33.3% of the cation sites, stress-free", "the barrier to uniform reversal by the layered hexagonal structure, in meV per formula unit": {"r²SCAN+rVV10": -21.5, "r²SCAN": -21.4, "PBEsol": -18.0, "LDA": -18.5, "HSE06": -21.1, "methods_agree_on_the_sign": "yes"}, "the barrier on the lowest free path found, in meV per formula unit": {"r²SCAN+rVV10": -5.3, "r²SCAN": 6.2, "HSE06": -3.6, "methods_agree_on_the_sign": "no among these, but there is no value in PBEsol"}, "the polarisation that reverses by the layered hexagonal structure, in μC/cm²": {"r²SCAN+rVV10": -5.4, "r²SCAN": -4.8, "PBEsol": -6.3, "LDA": -7.8, "methods_agree_on_the_sign": "yes"}}, "r²SCAN+rVV10_structure_at_the_top_by_the_layered_hexagonal_structure": {"cell_A": [[10.283, 0.0, 0.0], [0.0, 11.874, 0.0], [0.0, 0.0, 8.843]], "fractional_positions": {"Al": "0.9981 0.0074 0.9631; 0.1606 0.2438 0.9742; 0.9973 0.1592 0.2180; 0.9950 0.0040 0.4664; 0.1600 0.2431 0.4585; 0.9944 0.1596 0.7128; 0.1598 0.9256 0.2184; 0.9905 0.5031 0.4522; 0.9919 0.6749 0.7179; 0.1591 0.9213 0.7097; 0.3317 0.1652 0.2145; 0.5022 0.4129 0.2126; 0.5041 0.2487 0.4610; 0.3376 0.4992 0.9669; 0.5053 0.7478 0.9592; 0.5040 0.9176 0.2186; 0.5089 0.7545 0.4696; 0.5079 0.9166 0.7113; 0.8360 0.2399 0.9674; 0.6706 0.1607 0.2281; 0.6704 0.9971 0.4609; 0.8350 0.2418 0.4643; 0.6699 0.1578 0.7046; 0.8382 0.9229 0.2237; 0.6661 0.5007 0.4686; 0.8332 0.7531 0.4616; 0.6734 0.6766 0.7076; 0.8344 0.9203 0.7058", "Sc": "0.1684 0.4096 0.2195; 0.9966 0.5037 0.9860; 0.1639 0.7582 0.9684; 0.1549 0.7527 0.4639; 0.3320 0.9955 0.9704; 0.5069 0.2477 0.9800; 0.3357 0.9995 0.4662; 0.3336 0.1663 0.7204; 0.5100 0.4147 0.7275; 0.3396 0.6710 0.2179; 0.3418 0.4960 0.4678; 0.3374 0.6750 0.7173; 0.6709 0.9990 0.9722; 0.8227 0.4060 0.2184; 0.8312 0.7592 0.9702; 0.6670 0.6670 0.2219", "Hf": "0.1585 0.4130 0.7186; 0.8301 0.4133 0.7214", "Zn": "0.9982 0.6773 0.2064; 0.6650 0.5050 0.9670", "N": "0.9988 0.0029 0.2382; 0.1624 0.2335 0.2318; 0.9988 0.1654 0.4840; 0.1509 0.4091 0.4801; 0.9964 0.0012 0.7280; 0.1492 0.2419 0.7378; 0.9984 0.1670 0.9836; 0.1753 0.4100 0.9795; 0.9951 0.5030 0.2306; 0.1684 0.7656 0.2283; 0.9832 0.6589 0.4975; 0.1532 0.9277 0.4814; 0.9945 0.5087 0.7335; 0.1559 0.7609 0.7262; 0.9981 0.6706 0.9612; 0.1518 0.9302 0.9847; 0.3357 0.0014 0.2294; 0.5010 0.2460 0.2356; 0.3321 0.1797 0.4783; 0.5130 0.4070 0.4855; 0.3348 0.9885 0.7273; 0.5166 0.2393 0.7328; 0.3231 0.1712 0.9865; 0.4952 0.4206 0.9843; 0.3437 0.4917 0.2321; 0.5032 0.7631 0.2410; 0.3441 0.6726 0.4802; 0.5141 0.9148 0.4825; 0.3311 0.4967 0.7328; 0.5153 0.7582 0.7258; 0.3448 0.6619 0.9755; 0.5015 0.9036 0.9851; 0.6670 0.9988 0.2376; 0.8358 0.2324 0.2414; 0.6672 0.1625 0.4743; 0.8351 0.4094 0.4809; 0.6701 0.9991 0.7248; 0.8310 0.2338 0.7271; 0.6808 0.1681 0.9957; 0.8309 0.4000 0.9760; 0.6541 0.4919 0.2511; 0.8348 0.7650 0.2388; 0.6697 0.6688 0.4826; 0.8348 0.9210 0.4786; 0.6739 0.5161 0.7141; 0.8313 0.7607 0.7229; 0.6601 0.6703 0.9786; 0.8469 0.9294 0.9887"}}, "notes_on_the_results": {"doubts": ["In PBEsol no saddle was found near the free path's top, so it has no value there."]}, "run_times": ["one route's r²SCAN+rVV10 relaxations and elastic bands in our DFT code, with starts and steps from PET-MAD (96 atoms): 770 s on 8 vCPUs (AMD EPYC 9755).", "a search for paths with PET-MAD, and its r²SCAN+rVV10 saddles in our DFT code, 2 runs (96 atoms): 2,550 to 5,378 s each on 16 vCPUs (AMD EPYC 9755, Intel Xeon 6975P-C).", "r²SCAN+rVV10 single points in our DFT code, with a search for lower electronic states and Bader charges (96 atoms): 704 s on 8 vCPUs (AMD EPYC 9755).", "the phases, bands and saddle relaxed again in r²SCAN, in our DFT code, with steps from PET-MAD (96 atoms): 786 s on 8 vCPUs (AMD EPYC 9755).", "r²SCAN single points in our DFT code, with a search for lower electronic states (96 atoms): 447 s on 8 vCPUs (AMD EPYC 9755).", "the phases, bands and saddle relaxed again in PBEsol, in our DFT code, with steps from PET-MAD (96 atoms): 600 s on 8 vCPUs (AMD EPYC 9755).", "PBEsol single points in our DFT code, with a search for lower electronic states (96 atoms): 64 s on 8 vCPUs (AMD EPYC 9755).", "the phases, bands and saddle relaxed again in LDA, in our DFT code, with steps from PET-MAD (96 atoms): 542 s on 8 vCPUs (AMD EPYC 9755).", "LDA single points in our DFT code, with a search for lower electronic states (96 atoms): 105 s on 8 vCPUs (AMD EPYC 9755).", "HSE06 single points in our DFT code, with a search for lower electronic states (96 atoms): 44 s on one H100.", "r²SCAN+rVV10 single points in our DFT code, with a search for lower electronic states and Berry phases (96 atoms): 462 s on 8 vCPUs (AMD EPYC 9755).", "r²SCAN single points in our DFT code, with a search for lower electronic states and Berry phases (96 atoms): 536 s on 8 vCPUs (AMD EPYC 9755).", "PBEsol single points in our DFT code, with a search for lower electronic states and Berry phases (96 atoms): 150 s on 8 vCPUs (AMD EPYC 9755).", "LDA single points in our DFT code, with a search for lower electronic states and Berry phases (96 atoms): 113 s on 8 vCPUs (AMD EPYC 9755)."]}